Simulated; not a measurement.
{"formula": "MgAl2O4", "space_group": "Pnma", "property": "point defect", "of": {"defect": "Al on Mg's site"}, "method": {"name": "HSE06 supercell at one k-point, with the atoms held where r²SCAN left them after a search in PBEsol, and corrected for its size", "program": "VASP 6.6.1, with our DFT code for the band gap and the permittivities, and pydefect 0.10.1 for the correction", "known_error": "This sort of defect wasn't checked systematically, but donors' levels deeper than 0.1 eV were 0.3 eV from measured ones on average, and anion vacancies' 0.5 eV."}, "notes": ["Charges from +1 to −1 were calculated, in a supercell of 112 atoms whose images lie 10.3 Å apart. There, at one mean-value k-point, away from Γ, VASP relaxed eleven defect structures with PBEsol, and then, with r²SCAN, the best at each charge that the defect held. A relaxation stops, often at its first step in the second functional, once it is predicted to gain under 4 meV more in the first or 8 meV in the second, and that gain is counted. One that runs out of steps may have up to 50 meV left. The size correction (after Kumagai and Oba) uses a static permittivity of 12 to 20 by axis.", "Only the nearest neighbours are listed, so longer bonds may be left out.", "The remaining notes are on the crystal's structure and ground state.", "The measured crystal that matches it was made under high pressure, and may be only metastable at normal pressure.", "A real form can lie above another if it is made at high pressure or temperature. DFT can also misrank two forms, as r²SCAN puts rutile above anatase, and hcp Co above bcc.", "The gap in r²SCAN is typically 20 to 30% too narrow, by our tests."], "caution": "Some of these results are doubtful; see the notes after them.", "values": {"host_band_gap_eV": 7.13, "stable_charges": [1, 0, -1], "transition_levels": [{"charges": "+1/0", "above_valence_band_eV": 5.73, "below_conduction_band_eV": 1.4}, {"charges": "0/-1", "above_valence_band_eV": 6.04, "below_conduction_band_eV": 1.09}]}, "structure": {"cell": {"a": 8.661, "b": 2.784, "c": 9.932}, "sites": [["Mg", "4c", 0.2451, 0.25, 0.1524], ["Al", "4c", 0.0585, 0.25, 0.3834], ["Al", "4c", 0.0868, 0.25, 0.8967], ["O", "4c", 0.0883, 0.25, 0.5706], ["O", "4c", 0.2992, 0.25, 0.8315], ["O", "4c", 0.3799, 0.25, 0.5292], ["O", "4c", 0.4638, 0.25, 0.2838]], "relaxed_in": "r²SCAN", "starting_structure": "a measured one from the Crystallography Open Database"}, "ground_state": {"method": "r²SCAN", "program": "our DFT code", "energy_above_hull_meV_per_atom": 90, "magnetic_order": "none"}, "notes_on_the_results": {"notes": ["VASP then ran HSE06 on three of the defect's structures and on the perfect cell, with the atoms held. Those are the states that were stable in r²SCAN or might become so, and the hybrid hasn't tested any other charge. The valence-band top is the perfect cell's highest level, moved by r²SCAN's step from its k-point to the true top, and the gap of 7.1 eV is HSE06's by our DFT code.", "As the Fermi level rises through the gap, the defect's charge goes from +1 to 0, then −1. (+1/0) lies 5.73 eV above the valence-band top and 1.40 eV below the conduction-band bottom. (0/−1) lies 6.04 eV above the valence-band top and 1.09 eV below the conduction-band bottom.", "Counting from the valence-band top, the study from r²SCAN's energies, in the same gap, has (+1/0) at 5.83 eV; (0/−1) at 6.28 eV.", "At a charge of +1, it has 7 O at 1.98 to 2.29 Å, where Mg had 8 O at 2.15 to 2.52 Å (of which 1 O is now 2.75 Å away). At a charge of 0, with one unpaired electron and 51% of the atoms' spin on one Al, it has 4 O at 1.94 Å, where Mg had 8 O at 2.15 to 2.52 Å (of which 4 O are now 2.67 to 2.86 Å away), and lies 0.5 Å off the site. At a charge of −1, it has 4 O at 1.90 to 1.96 Å, where Mg had 8 O at 2.15 to 2.52 Å (of which 4 O are now 2.80 to 3.09 Å away), and lies 0.6 Å off the site, and one Al atom has moved 1.0 Å towards the defect's site.", "HSE06 often makes so wide a gap too narrow, by a few tenths of an eV or, in the widest, by over 2 eV, so levels may lie further from one edge or both than is given, and one just inside the true gap may be missed.", "The remaining notes are on the crystal's structure and ground state.", "The crystal lies 90 meV per atom above another structure of this formula, a measured one (COD 9005807) in space group Fd-3m."]}, "run_times": {"this_property": ["Our DFT code, r²SCAN single point (28 atoms, 40 k-points): 9 s on 4 vCPUs (AMD EPYC).", "Our DFT code, HSE06 single point (28 atoms, 24 k-points): 32 s on 16 vCPUs (AMD EPYC).", "Our DFT code, r²SCAN single point with band energies (28 atoms, 108 k-points, bands at 4 k-points): 39 s on 4 vCPUs (Intel Xeon).", "Our DFT code, r²SCAN DFPT Γ-point phonons, permittivity and Born charges with their ground state (28 atoms, 40 k-points, further k-points of its own for the field's response): 45 s on 16 vCPUs (AMD EPYC).", "pydefect, finite-size charge corrections, 12 runs: 2 to 3 s each on 4 vCPUs, summing to 26 s.", "Its runs, timed or not, include those on the perfect crystal, and the semilocal search for the defect's structures."]}}